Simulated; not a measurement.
{"formula": "ZnFe2O4", "space_group": "Fd-3m", "property": "vacancy", "of": {"defect": "Zn vacancy", "charge": 0}, "method": {"name": "r²SCAN+U (U = 2.5 eV on Fe) supercell, relaxed in a fixed cell", "program": "dft", "known_error": ""}, "notes": ["It is in an antiferromagnetic supercell of 112 atoms that repeats every 11.9 Å.", "In the compound the chemical potential of Zn is at most its element's, and wherever it is lower, the vacancy costs less by as much.", "Only the neutral defect was calculated, though in a crystal with a gap a charged one may cost less.", "The remaining notes are on the crystal's structure and ground state.", "In our tests on oxides, the gap in r²SCAN with a U missed measured ones by 0.5 eV on average, and was about as often too wide as too narrow.", "r²SCAN+U can choose the wrong magnetic order, or give one to a crystal that really has none."], "values": {"formation_energy_with_its_atom_put_in_its_element_eV": 5.79, "element_as": "hcp Zn (space group P6_3/mmc)", "change_of_net_moment_muB": 2.0}, "structure": {"origin_choice": 2, "cell": {"a": 8.449}, "sites": [["Zn", "8a", 0.125, 0.125, 0.125], ["Fe", "16d", 0.5, 0.5, 0.5], ["O", "32e", 0.26, 0.26, 0.26]], "relaxed_in": "r²SCAN+U (U = 2.5 eV on Fe)", "starting_structure": "a measured one from the Crystallography Open Database"}, "ground_state": {"method": "r²SCAN+U", "program": "dft", "energy_above_hull_meV_per_atom": 0, "magnetic_order": "antiferromagnetic"}, "notes_on_the_results": {"notes": ["A magnetic order or a slight distortion makes its Zn atoms unlike, and this is the cheapest that was calculated.", "Relaxing moves the nearest atoms: 4 O by 0.15 Å outwards on average.", "The crystal's gap in r²SCAN+U is 1.89 eV, and the vacancy leaves 2.0 empty states in it, about 0.5 eV above the valence band.", "If Zn's charge in the crystal is +2, as was assumed, its vacancy leaves two holes. A U can hold them on single atoms, so relaxations were started with them on chosen atoms, and with none chosen. In the lowest, no single atom with a U takes up much of them. Of the three starts, one ended in that state. The start on 1 Fe at 3.5 Å and 1 Fe at 5.5 Å ended with them on no single atom with a U, 0.03 eV higher. The start with none chosen ended with them on no single atom with a U, 0.07 eV higher. No start put a lone hole on a single anion. Other placements may be lower.", "A learned potential (PET-OMat) gave DFT its first guesses, and found no other low minimum by pushing the atoms around this vacancy. Two further starting structures for DFT, on one of the sites, had a new bond between two of the vacancy's anions. Those gave no clearly lower form. Also relaxed: Zn from a starting structure with bonded anions, 0.05 eV higher (its largest move is O's 0.23 Å); another Zn, 0.13 eV higher (its largest move is O's 0.24 Å)."]}, "run_times": {"this_property": ["The learned potential PET-OMat, relaxations of a supercell with a vacancy (111 atoms, 2 defect positions): 72 s on 16 vCPUs (Intel Xeon).", "r²SCAN+U relaxation in a fixed cell, 14 runs (2×2×2 k-mesh, spin-polarised): from 64 s (111 atoms, 6 steps) to 11 min (111 atoms, 24 steps) on 16 vCPUs (AMD EPYC), summing to 65 min.", "r²SCAN+U single point, 2 runs (28 atoms, spin-polarised): 15 s (32 k-points) and 22 s (64 k-points) on 4 vCPUs (AMD EPYC).", "r²SCAN+U single point, 3 runs (111 atoms, 16 k-points, spin-polarised): 1.9 to 3.2 min each on 16 vCPUs (AMD EPYC), summing to 7.9 min.", "Together these used 20 vCPU-hours.", "Its runs, timed or not, include those on the perfect crystal, but not any shared ones behind its element's energy."]}}